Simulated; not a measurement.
{"formula": "Ba3V2O8", "space_group": "R-3m", "property": "the optical frequencies, with the atoms that move in each", "method": {"name": "lattice dynamics at Γ, starting from the crystal as relaxed in r²SCAN+D3", "program": "our DFT code", "run_in": "r²SCAN+D3", "as_run": ["Our DFT code calculated the vibrations at Γ by perturbation theory in r²SCAN+D3, for the relaxed crystal."], "in_general": "The harmonic frequencies at the zone centre of the primitive cell are calculated in the ground state's own method and magnetic order, for a metal or an insulator. They leave out the longitudinal shift, anharmonicity and the rest of the zone, so they can't show that a crystal is stable. Against 15 or more crystals' measurements, r²SCAN's and HSE06's highest frequency was typically 2 or 3% off, more if soft. Our DFT code gives the force constants, or VASP the forces on displaced atoms, from which our own scripts take them. The scripts impose the crystal's symmetry and the acoustic sum rule, and find the modes."}, "notes": ["Our DFT code calculated the vibrations at Γ by perturbation theory in r²SCAN+D3, for the relaxed crystal."], "structure": {"cell": {"a": 5.761, "c": 21.29}, "sites": [["Ba", "3a", 0, 0, 0], ["Ba", "6c", 0, 0, 0.205], ["V", "6c", 0, 0, 0.4072], ["O", "6c", 0, 0, 0.3275], ["O", "18h", 0.1615, 0.8385, 0.5656]], "relaxed_in": "r²SCAN+D3", "starting_structure": "a measured one from the Crystallography Open Database"}, "values": {"lowest_optical_vibration_at_Γ_in_cm⁻¹": 43, "highest_vibration_at_Γ_without_the_longitudinal_shift_in_cm⁻¹": 876}, "notes_on_the_results": {"notes": ["Optical vibrations at Γ in cm⁻¹, each with the element that has the largest share of its kinetic energy: 43 (×2, 66% Ba), 101 (100% O), 105 (×2, 95% Ba), 108 (×2, 52% Ba), 109 (92% Ba), 122 (100% O), 132 (×2, 57% O), 139 (99% Ba), 168 (36% Ba), 169 (×2, 76% O), 172 (×2, 98% O), 185 (50% V), 330 (×2, 100% O), 347 (×2, 88% O), 360 (×2, 83% O), 379 (79% O), 381 (×2, 79% O), 423 (91% O), 800 (×2, 64% O), 804 (×2, 64% O), 828 (73% O), 851 (65% O), 866 (100% O), 876 (95% O). In a polar crystal these are the transverse frequencies.", "Each element's frequency in cm⁻¹, if one of its atoms moved in every primitive cell, all in step, with the other atoms held, as a root mean square over sites and directions: Ba 103, V 522 and O 475. The root mean square of all the frequencies at Γ, with the three acoustic ones as zero, is 428 cm⁻¹."]}, "run_times": {"this_calculation": ["Our DFT code, r²SCAN+D3 DFPT Γ-point phonons with their ground state (13 atoms, 4×4×4 k-mesh): 11 s on 16 vCPUs (AMD EPYC)."]}}